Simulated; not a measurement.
{"formula": "Ba2Ca(BO3)2", "space_group": "C2/m", "property": "point defect", "of": {"defect": "B vacancy"}, "method": {"name": "r²SCAN supercell at one k-point, searched from several starting structures in PBEsol, corrected for its size, and set against HSE06's band edges", "program": "VASP 6.6.1, with our DFT code for the band edges and the permittivity, and pydefect 0.10.1 for the correction", "known_error": "This sort of defect wasn't checked systematically, but donors' levels deeper than 0.1 eV were 0.4 eV from measured ones on average, and anion vacancies' 0.6 eV; formation energies were 0.5 eV off for Schottky and Frenkel pairs, nearly all in halides, and a like calculation of neutral oxygen vacancies was 0.8 eV off."}, "notes": ["Charges from +3 to −3 were calculated, in a supercell of 66 atoms whose images lie 9.7 Å apart. There, at one mean-value k-point, away from Γ, VASP relaxed 40 defect structures with PBEsol, and then, with r²SCAN, the best at each charge that the defect held. A relaxation stops, often at its first step in the second functional, once it is predicted to gain under 4 meV more in the first or 8 meV in the second, and that gain is counted. One that runs out of steps may have up to 50 meV left. The size correction (after Kumagai and Oba) uses a static permittivity of 10.9 to 13.0 by axis.", "At a charge of −1 or above, the vacancy's holes can bond the anions around it in many ways. So further starting structures brought those anions together, or moved one towards the empty site. The most promising new structures, if any, were also relaxed in r²SCAN, and count where it finds them clearly lower. A still lower one isn't ruled out.", "The remaining notes are on the crystal's structure and ground state.", "The gap in r²SCAN is typically 20 to 30% too narrow, by our tests."], "caution": "Some of these results are doubtful; see the notes after them.", "structure": {"cell": {"a": 9.674, "b": 5.446, "c": 6.64, "beta": 119.52}, "sites": [["Ba", "4i", 0.2115, 0, 0.6843], ["Ca", "2a", 0, 0, 0], ["B", "4i", 0.4371, 0, 0.2449], ["O", "4i", 0.2771, 0, 0.1763], ["O", "8j", 0.0176, 0.2805, 0.2733]], "relaxed_in": "r²SCAN", "starting_structure": "a measured one from the Crystallography Open Database"}, "values": {"host_band_gap_eV": 5.9, "stable_charges": [2, 1, -1, -3], "further_charges_may_be_stable": true, "transition_levels": [{"charges": "+2/+1", "above_valence_band_eV": 0.57, "below_conduction_band_eV": 5.33}, {"charges": "+1/-1", "above_valence_band_eV": 2.15, "below_conduction_band_eV": 3.75}, {"charges": "-1/-3", "above_valence_band_eV": 2.89, "below_conduction_band_eV": 3.01}], "formation_energy_with_fermi_level_at_valence_band_top_eV": {"+2": 0.25, "+1": 0.82, "0": 2.98, "-1": 5.12, "-2": 8.02, "-3": 10.9}, "formation_energy_with_fermi_level_in_mid_gap_eV": 2.05, "growth_for_these_energies": {"favours_the_defect": "most", "chemical_potentials_from_elements_at_0_K_eV": {"B": -6.57}, "in_equilibrium_with": ["O₂ gas at 1000 K and 1 bar", "solid Ba₃(BO₃)₂ from our own calculations", "solid CaO from the Materials Project"]}, "opposite_growth": {"chemical_potentials_from_elements_at_0_K_eV": {"B": -0.19}, "in_equilibrium_with": ["solid Ca₃(BO₃)₂ from the Materials Project", "solid BaB₆ from the Materials Project", "solid Ba₂CaB₆O₁₂ from the Materials Project"], "adds_to_formation_energy_eV": 6.38}, "unpaired_electrons": {"+2": 1, "+1": 0, "-1": 0, "-3": 0}, "capture_of_a_carrier": {"charge_before": -1, "captures": "electron", "zero_phonon_line_eV": 2.99, "relaxation_energy_eV": 3.85, "mean_phonon_energy_meV": 51, "huang_rhys_factor": null, "classical_barrier_to_nonradiative_capture_eV": 0.05, "emission_peak_if_radiative_eV": null, "emission_width_at_300_K_eV": null}}, "ground_state": {"method": "r²SCAN", "program": "our DFT code", "energy_above_hull_meV_per_atom": 0, "magnetic_order": "none"}, "notes_on_the_results": {"notes": ["Aligned by the mean electrostatic potential, HSE06's valence-band top lies 0.82 eV below r²SCAN's, and its conduction-band bottom 0.34 eV above r²SCAN's, whose gap is 4.73 eV with the supercell's settings. Unless it is said below, a deep level stays put while those edges move, so its depth changes by that edge's shift.", "The level (+1/−1) takes more than one electron at once, but there the charge 0 lies 0.02 eV higher, so near that a negative U isn't shown. The level (−1/−3) takes more than one electron at once, but there the charge −2 lies 0.02 eV higher, so near that a negative U isn't shown.", "At a charge of −3, one Ba atom nearby moves 1.4 Å towards the site, and then has 9 O at 2.55 to 3.02 Å. At a charge of −1, its 3 nearest O (at first 1.39 Å away) move by up to 0.8 Å outwards and 0.3 Å inwards, and two O have formed a bond of 1.50 Å. At a charge of +1, one O atom nearby moves 1.3 Å, into the empty site, and then has 2 O at 1.46 Å. At a charge of +2, with one unpaired electron and 90% of the atoms' spin on three O, one O atom nearby moves 1.3 Å, into the empty site, and then has 2 O at 1.36 Å.", "At a charge of −1 the defect can capture an electron from the conduction-band bottom, which frees 2.99 eV. The atoms then move, by 16.2 amu^½ Å in mass-weighted distance, and give 3.85 eV to phonons, which is more than that, so it gives off no light. Of that relaxation, 0.44 eV is the correction for the cell's size, mostly for the ions' polarisation beyond it. The motion and its forces are only those within the cell. By the forces that set off that motion, the phonons' mean energy is 51 meV, and so the Huang–Rhys factor is 76. The two states' parabolas cross 0.05 eV up, which is the classical barrier to capture without light. Any error in HSE06's gap passes into these energies. This capture is at the level (−1/−2), 2.91 eV above the valence-band top and 2.99 eV below the conduction-band bottom. That isn't among the levels above, since the state at a charge of −2 misses being stable by 0.02 eV where it comes nearest. In that state, with one unpaired electron and 90% of the atoms' spin on two O, one Ba atom nearby moves 1.2 Å towards the site, and then has 9 O at 2.58 to 2.92 Å. Stiff modes rule the phonons' mean energy, and far softer ones the atoms' motion, so that Huang–Rhys factor can't be trusted. In our tests in GaN, this method's emission peaks were 0.15 to 0.9 eV too low.", "With the Fermi level at the valence-band top, the formation energy is 1.76 eV at a charge of +3. By these runs that charge is never stable, and in a larger cell the defect may not keep it.", "O₂ is taken as no richer than at 1000 K and 1 bar, and all else is at 0 K. With the Fermi level less than 2.27 eV below the conduction-band bottom its energy is below zero, so it would form until it had pushed the Fermi level back.", "The size correction reaches 1.7 eV, so the energy at a charge of −3 is less sure. The level (+2/+1) lies inside r²SCAN's own valence band, and would leave the gap if it moved with that edge to HSE06's. By this method, the last hole at a charge of +2 is bound hardly more deeply, if at all, than one that traps itself in the perfect crystal, which gains 0.69 eV with its self-interaction avoided. So it may belong or pass to the host, and that charge may not be stable. Only the nearest neighbours are listed, so longer bonds may be left out. HSE06 often makes so wide a gap too narrow, by a few tenths of an eV or, in the widest, by over 2 eV, so levels may lie further from one edge or both than is given, and one just inside the true gap may be missed. The edges' error also passes into the formation energies of charged states, and of those with a shallow or localised carrier."]}, "run_times": {"this_property": ["Our DFT code, r²SCAN single point (11 atoms, 60 k-points): 13 s on 4 vCPUs (AMD EPYC).", "Our DFT code, HSE06 single point (11 atoms, 36 k-points): 19 s on 16 vCPUs (AMD EPYC).", "Our DFT code, r²SCAN single point with band energies (11 atoms, 135 k-points, bands at 4 k-points): 17 s on 4 vCPUs (AMD EPYC).", "Our DFT code, r²SCAN DFPT Γ-point phonons, permittivity and Born charges with their ground state (11 atoms, 60 k-points, further k-points of its own for the field's response): 18 s on 16 vCPUs (AMD EPYC).", "pydefect, finite-size charge corrections, 47 runs: 2 to 4 s each on 4 vCPUs (AMD EPYC), summing to 1.9 min.", "Its runs, timed or not, include those on the perfect crystal, and any on an element, but not those behind its hull of competing phases."]}}